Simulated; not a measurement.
{"formula": "MgSc2Se3", "space_group": "Immm", "property": "plasma frequency and Fermi velocity", "method": {"name": "r²SCAN", "program": "The DFT code and BoltzTraP2 26.3.1", "known_error": "In our tests on 28 metals, its plasma frequencies missed the measured ones by 13% in the median and were mostly too high, most of all in the magnets Fe and FeSn, at 1.7 and 2.6 times the measured."}, "notes": ["BoltzTraP2 interpolated the bands from 711 irreducible k-points. The sums over the Fermi surface are at 300 K, without spin–orbit coupling. The plasma frequency is Drude's, unscreened. All electrons are taken to have one mean free path λ, which isn't calculated. Correlations that make electrons heavier are left out."], "structure": {"cell": {"a": 3.823, "b": 5.456, "c": 11.754}, "sites": [["Mg", "2a", 0, 0, 0], ["Sc", "4i", 0, 0, 0.3312], ["Se", "2d", 0.5, 0, 0.5], ["Se", "4j", 0.5, 0, 0.1611]], "relaxed_in": "r²SCAN", "starting_structure": "a calculated one from the Alexandria database"}, "values": {"plasma_frequency_eV": 3.85, "rms_fermi_velocity_1e5_m_per_s": 4.79, "resistivity_times_mean_free_path_1e-16_ohm_m2": 16.8, "lowest_plasma_frequency_eV": 2.32, "highest_plasma_frequency_eV": 4.75, "resistivity_times_mean_free_path_along_best_axis_1e-16_ohm_m2": 12.1, "resistivity_times_mean_free_path_along_worst_axis_1e-16_ohm_m2": 39.7}, "ground_state": {"method": "r²SCAN", "program": "dft", "energy_above_hull_meV_per_atom": 82, "magnetic_order": "none"}, "notes_on_the_results": {"notes": ["The plasma frequency is 4.75 eV along b, 4.06 along a and 2.32 along c, with a root mean square of 3.85. On their own k-mesh, these sums have 0.50 states per eV and atom at the Fermi level.", "The resistivity times λ is 12.1 × 10⁻¹⁶ Ω m² along b, 14.0 along a and 39.7 along c, with a harmonic mean of 16.8."]}, "run_times": {"this_property": ["r²SCAN single point with band energies (6 atoms, 432 k-points, bands at 110 k-points): 12 s on 4 vCPUs (AMD EPYC).", "r²SCAN single point with band energies, 4 runs (6 atoms, 432 k-points): from 8 s (bands at 290 k-points) to 10 s (bands at 711 k-points) on 16 vCPUs, summing to 34 s.", "BoltzTraP2, band interpolation and Boltzmann transport, 3 runs (6 atoms, 4 bands): from 5 s (290 irreducible k-points) to 6 s (711 irreducible k-points) on 4 vCPUs (AMD EPYC), summing to 17 s.", "Together these used 11 vCPU-minutes."]}}